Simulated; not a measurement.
{"formula": "Rb2KPb2F7", "space_group": "C2/m", "property": "refractive index and optical absorption", "method": {"name": "r²SCAN by independent particles, moved to HSE06's gap, without excitons, local fields, phonons or spin–orbit coupling", "program": "dft", "known_error": "In our tests on 54 crystals with direct gaps over 1.2 eV, it missed the refractive index measured below the gap by 3% on average, while Abbe numbers were about a quarter too high, and absorption near the edge was often only half the measured."}, "notes": ["If p, d or f levels of Pb form a band edge, spin–orbit coupling mixes them, which can brighten a weak or forbidden transition, though not one that parity forbids.", "The onsets share the error of HSE06's gap. In our tests on ten halides of Tl or Pb, HSE06 without spin–orbit coupling missed the measured gap by 0.3 eV on average, either way.", "In our tests on five halides of Tl or Pb, HSE06's gap with the coupling was 0.4 to 1.0 eV narrower than the measured one.", "Coordinates of k are in the reciprocal axes of the conventional cell.", "The remaining notes are on the crystal's structure and ground state.", "Without spin–orbit coupling, the gap in r²SCAN of a halide of Tl or Pb is typically about 10% too narrow.", "With spin–orbit coupling a gap in r²SCAN is usually too narrow, so it needn't be nearer the real one than the gap without."], "caution": "Some of these results are doubtful; see the notes after them.", "values": {"refractive_index_at_long_wavelengths": 1.59, "electronic_permittivity": 2.52, "refractive_index_at_589_nm": 1.61, "refractive_index_at_589_nm_by_polarisation": {"along b": 1.6, "perpendicular to the bc plane": 1.61, "along c": 1.62}, "birefringence_at_long_wavelengths": 0.015, "birefringence_at_589_nm": 0.015, "abbe_number": 34, "onset_of_direct_absorption_at_1_per_μm_eV": 5.74, "onset_above_band_gap_eV": 0.84, "onset_of_direct_absorption_at_10_per_μm_eV": 5.8, "direct_absorption_at_589_nm_per_μm": 0, "efficiency_of_an_ideal_solar_cell_0.5_μm_thick_by_direct_absorption_percent": 0.0}, "structure": {"cell": {"a": 5.862, "b": 7.266, "c": 12.355, "beta": 102.22}, "sites": [["Rb", "4i", 0.1886, 0, 0.3769], ["K", "2a", 0, 0, 0], ["Pb", "4i", 0.404, 0, 0.8028], ["F", "2b", 0, 0.5, 0], ["F", "4i", 0.2814, 0, 0.6007], ["F", "8j", 0.0918, 0.1857, 0.8146]], "relaxed_in": "r²SCAN", "starting_structure": "a calculated one from the Alexandria database"}, "ground_state": {"method": "r²SCAN", "program": "dft", "energy_above_hull_meV_per_atom": 68, "magnetic_order": "none"}, "notes_on_the_results": {"notes": ["Every transition is moved up by 0.78 eV, which makes the least direct gap 5.69 eV, as in HSE06. The band gap in HSE06 is 4.89 eV, and without phonons nothing is absorbed between the two.", "The transition across r²SCAN's least direct gap, at the zone-boundary point k = (0.5, 0.5, 0), is forbidden or nearly so: its Kane energy 2|p|²/m is under 0.01 eV. The first transition at that point whose mean Kane energy is 1 eV or more lies 0.18 eV higher.", "The polarisations' onsets lie close together: their spread, from where one reaches 1 per μm to where all do, is 0.06 eV.", "Up to 13 eV, the mean ε₂, smoothed by 0.1 eV, has peaks of 4.3 at 6.4 eV and 2.6 at 8.6 eV.", "Spin–orbit coupling, which is left out, narrows the least direct gap by 0.91 eV, and may move the onsets by as much."]}, "run_times": {"this_property": ["HSE06 single point with band energies (12 atoms, 30 k-points, bands at 7 k-points): 19 s on 16 vCPUs (Intel Xeon).", "r²SCAN single point with independent-particle optics (12 atoms, 75 k-points, 101 bands, k·p interpolation between the k-points): 56 s on 4 vCPUs (Intel Xeon).", "r²SCAN single point with independent-particle optics (12 atoms, 75 k-points, 1 k-point for the optics, 29 empty bands): 30 s on 4 vCPUs (Intel Xeon).", "Together these used 11 vCPU-minutes."]}}